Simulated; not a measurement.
{"formula": "CaCoIrP2", "space_group": "I-4m2", "property": "magnetic ground state among collinear orders", "method": {"name": "r²SCAN", "program": "dft", "known_error": "On metals of V to Ni other than oxides and halides in our tests, it told rightly whether a magnet has a net moment or is an antiferromagnet in 82 of 96, made strong magnets' net moments 14% too large on average, and gave moments to 13 of 22 that have no magnetic order. Its competing phases and elements may have used any of our builds. Put on one zero, their energies agreed within 0.13 meV per atom in nine of ten, but about one magnetic run in fifty ended in another state."}, "notes": ["The moments are spins alone, and a site's is that within a sphere whose radius is about 0.4 of its atom's shortest bond.", "The values with spin–orbit coupling rest on a further run, with no atom moved and the spins started along c. All the others leave it out.", "r²SCAN puts the magnetic metals Cr, Fe and Co too low in energy beside many of their compounds, so one that has been made can seem unstable, most of all where that element is among its competing phases.", "Plain r²SCAN's moments in the antiferromagnetic metals that we tested were about right where the measured ones are large, but 1 to 2 μB too high where those are about 2 μB or less. Plain r²SCAN also gives moments, small or large, to many metals that have no magnetic order."], "caution": "Some of these results are doubtful; see the notes after them.", "values": {"magnetic_order": "antiferromagnetic", "kind_of_order_is_decided_in_this_method": true, "net_moment_μB_per_formula_unit": 0.0, "site_moments_μB": {"Co": [1.14, -1.14]}, "with_spin_orbit": {"sizes_of_spin_moments_μB": {"Co": 1.13}}, "without_it_on_the_same_k_points": {"sizes_of_spin_moments_μB": {"Co": 1.14}}, "list_of_orders": [{"order": "the ground state's order (spins opposed in all of the Co–Co pairs at 3.97 Å, half at 5.56 Å and none at 5.61 Å)", "energy_meV_per_magnetic_atom": -16.3}, {"order": "parallel spins", "energy_meV_per_magnetic_atom": 0}, {"order": "spins opposed in none of the Co–Co pairs at 3.97 Å, all at 5.56 Å and none at 5.61 Å", "energy_meV_per_magnetic_atom": 2.8}, {"order": "spins opposed in half of the Co–Co pairs at 3.97 Å, half at 5.56 Å and all at 5.61 Å", "energy_meV_per_magnetic_atom": 65}]}, "structure": {"cell": {"a": 3.967, "c": 9.635}, "sites": [["Ca", "2a", 0, 0, 0], ["Co", "2c", 0, 0.5, 0.25], ["Ir", "2d", 0, 0.5, 0.75], ["P", "4e", 0, 0, 0.3746]], "relaxed_in": "r²SCAN", "starting_structure": "a calculated one from the Alexandria database"}, "ground_state": {"method": "r²SCAN", "program": "dft", "energy_above_hull_meV_per_atom": 80}, "notes_on_the_results": {"notes": ["By their coarse meshes of k-points, the list's energies can be several meV off.", "Spins are opposed in all of the Co–Co pairs at 3.97 Å and in half at 5.57 Å. The spins form alternating (110) layers, 2.8 Å apart.", "This is the lowest state found from five collinear starts. The list's distances and energies, per Co, are from rougher runs with fewer k-points, on the structure relaxed from parallel spins. With the two compared states relaxed and with the full k-points, this state lies 19.2 meV per Co below parallel spins. The list leaves out the state without moments, which lies at +203."]}}